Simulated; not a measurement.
{"formula": "C26H36CoN2O14", "space_group": "P-1", "property": "Bader charges", "method": {"name": "r²SCAN+rVV10, with Bader's analysis of the density", "program": "our DFT code", "known_error": "In our tests on over 100 crystals, our DFT code's and VASP's mean charges of an element differed by 0.01 e in the median, and by about 0.3 e at most, in perchlorates, where our DFT code's match a calculation with all the electrons."}, "notes": ["Sites are numbered by element in the order of the structure's list, and are given only where an element's atoms differ by 0.05 e or more.", "A Bader charge is not an oxidation state: in a salt it's usually smaller, and in an alloy it also counts how the atoms share the space.", "Our own script averages the atoms' charges, and gives any maximum of the density on a bond between two like atoms of a non-metal or metalloid to those atoms.", "The remaining notes are on the crystal's structure and ground state.", "Without a U, the gap in r²SCAN+rVV10 of a compound with moments on an open d shell can be several times too narrow.", "r²SCAN+rVV10 can choose the wrong magnetic order, or give one to a crystal that really has none."], "caution": "The crystal's structure or ground state is in some doubt; see the notes after the results.", "values": {"mean_charges_e": {"N": -1.33, "H": 0.32, "Co": 1.45, "C": 0.27, "O": -1.26}, "charges_of_unlike_sites_e": {"H1": 0.64, "H2": 0.64, "H3": 0.63, "H4": 0.07, "H5": 0.08, "H6": 0.11, "H7": 0.06, "H8": 0.63, "H9": 0.63, "H10": 0.08, "H11": 0.65, "H12": 0.08, "H13": 0.62, "H14": 0.05, "H15": 0.63, "H16": 0.1, "H17": 0.06, "H18": 0.09, "C1": 1.68, "C2": -0.01, "C3": -0.03, "C4": -0.03, "C5": -0.03, "C6": -0.03, "C7": 0.5, "C8": 0.48, "C9": 0.57, "C10": -0.01, "C11": 0.55, "C12": -0.04, "C13": -0.02, "O1": -1.27, "O2": -1.28, "O3": -1.29, "O4": -1.27, "O5": -1.27, "O6": -1.17, "O7": -1.25}, "mean_basin_volumes_Å3": {"N": 15.3, "H": 4.1, "Co": 9.3, "C": 9.7, "O": 16.6}}, "structure": {"cell": {"a": 7.103, "b": 7.408, "c": 13.511, "alpha": 85.43, "beta": 83.51, "gamma": 73.76}, "sites": [["N", "2i", 0.333, 0.7575, 0.7561], ["H", "2i", 0.0106, 0.3335, 0.0756], ["H", "2i", 0.084, 0.6338, 0.0276], ["H", "2i", 0.1101, 0.1537, 0.832], ["H", "2i", 0.1355, 0.5513, 0.4085], ["H", "2i", 0.1308, 0.0429, 0.6413], ["H", "2i", 0.1875, 0.147, 0.1903], ["H", "2i", 0.1864, 0.2971, 0.541], ["H", "2i", 0.1936, 0.8176, 0.1441], ["H", "2i", 0.2537, 0.9478, 0.8313], ["H", "2i", 0.2339, 0.8933, 0.3216], ["H", "2i", 0.3578, 0.8439, 0.057], ["H", "2i", 0.3373, 0.6058, 0.5281], ["H", "2i", 0.3279, 0.1758, 0.9585], ["H", "2i", 0.3866, 0.0169, 0.6098], ["H", "2i", 0.3298, 0.3084, 0.0426], ["H", "2i", 0.3947, 0.5939, 0.8853], ["H", "2i", 0.4427, 0.2951, 0.6208], ["H", "2i", 0.4679, 0.2894, 0.8045], ["Co", "1a", 0, 0, 0], ["C", "2i", 0.1199, 0.5222, 0.212], ["C", "2i", 0.155, 0.3685, 0.2909], ["C", "2i", 0.1574, 0.4068, 0.3899], ["C", "2i", 0.1854, 0.1817, 0.2668], ["C", "2i", 0.1876, 0.2637, 0.4644], ["C", "2i", 0.2146, 0.0379, 0.3397], ["C", "2i", 0.2156, 0.0786, 0.4389], ["C", "2i", 0.2668, 0.9519, 0.6055], ["C", "2i", 0.3177, 0.7605, 0.6581], ["C", "2i", 0.3527, 0.5969, 0.6071], ["C", "2i", 0.3859, 0.5906, 0.806], ["C", "2i", 0.4092, 0.4248, 0.6594], ["C", "2i", 0.4261, 0.4205, 0.7608], ["O", "2i", 0.0525, 0.724, 0.9694], ["O", "2i", 0.076, 0.6911, 0.2361], ["O", "2i", 0.1365, 0.4762, 0.1217], ["O", "2i", 0.1926, 0.0569, 0.8749], ["O", "2i", 0.2276, 0.9054, 0.0912], ["O", "2i", 0.2468, 0.9273, 0.5044], ["O", "2i", 0.4089, 0.2413, 0.9865]], "relaxed_in": "r²SCAN+rVV10", "starting_structure": "a measured one from the Crystallography Open Database"}, "ground_state": {"method": "r²SCAN+rVV10", "program": "our DFT code", "energy_above_hull_meV_per_atom": 146, "magnetic_order": "ferromagnetic", "kind_of_order_is_decided_in_this_method": false}, "notes_on_the_results": {"notes": ["The remaining notes are on the crystal's structure and ground state.", "Its volume ends 7% smaller than in the measured structure from which it began. The calculation leaves out thermal and zero-point expansion.", "The magnetic order is undecided, since the lowest states are too close to rank with confidence. The spins lie 7.1 Å or more apart and hardly couple, so they would be paramagnetic at all but the lowest temperatures."]}, "run_times": {"this_property": ["Our DFT code, r²SCAN+rVV10 single point with Bader charges (79 atoms, 80 k-points, spin-polarised): 5.3 min on 16 vCPUs (Intel Xeon)."]}}